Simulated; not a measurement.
{"series": "Ions by the loss of X from CH3X, in the gas", "what_changes": "the ligand X", "about": "These values are gathered from the members' own records, and the series may have further members that aren't given here. A pair of members is compared in the methods that have both. The methods disagree on it if two put it in opposite orders, each by more than any stated margin, and it's otherwise too close to tell if one is within that margin. Signs are counted likewise. A percentage is null where the mean size is within the margin. Agreement between methods doesn't show that they're right.", "quantities": [{"quantity": "the threshold at 0 K of dissociative attachment, with the electron on what is lost, in eV", "methods_and_checks": ["A threshold is the least energy that an electron has to bring for the parts at rest, with no barrier or resonance calculated, and a negative one means that the step gives out energy. Single points in PySCF, in a triple-zeta basis with diffuse functions (quadruple zeta for CCSD(T)), on ωB97X-D3(BJ) structures, with a shared spin–orbit shift and, unless the value is vertical, zero-point energy. A member may never have been made. Each ion has the lowest form that any start reached. Other isomers weren't searched for, and may lie lower. Thresholds of attachment aren't checked against measurements."], "members": [{"member": "e⁻ + CH4 → CH3 + H⁻ (X = H)", "ωB97M-V": 3.69, "PBE0-D3(BJ)": 3.74, "r²SCAN-D4": 3.57, "B2GP-PLYP-D3(BJ)": 3.85, "CCSD(T)": 3.71}, {"member": "e⁻ + CH3F → CH3 + F⁻ (X = F)", "ωB97M-V": 1.39, "PBE0-D3(BJ)": 1.39, "r²SCAN-D4": 1.23, "B2GP-PLYP-D3(BJ)": 1.26, "CCSD(T)": 1.33}, {"member": "e⁻ + CH3Cl → CH3 + Cl⁻ (X = Cl)", "ωB97M-V": 0.0, "PBE0-D3(BJ)": 0.02, "r²SCAN-D4": -0.18, "B2GP-PLYP-D3(BJ)": -0.07, "CCSD(T)": -0.03}, {"member": "e⁻ + CH3Br → CH3 + Br⁻ (X = Br)", "ωB97M-V": -0.33, "PBE0-D3(BJ)": -0.32, "r²SCAN-D4": -0.51, "B2GP-PLYP-D3(BJ)": -0.39, "CCSD(T)": -0.36}, {"member": "e⁻ + CH3I → CH3 + I⁻ (X = I)", "ωB97M-V": -0.61, "PBE0-D3(BJ)": -0.6, "r²SCAN-D4": -0.79, "B2GP-PLYP-D3(BJ)": -0.64, "CCSD(T)": -0.63}], "agreement": {"margin": 0.05, "all methods": {"on_each_member's_sign": {"agree": 4, "disagree": 0, "too_close_to_tell": 1}, "on_each_pair's_order": {"agree": 10, "disagree": 0}}, "PBE0-D3(BJ) against ωB97M-V": {"on_each_member's_sign": {"agree": 4, "disagree": 0, "too_close_to_tell": 1}, "on_each_pair's_order": {"agree": 10, "disagree": 0}, "mean_difference": 0.018, "mean_absolute_difference_as_percent_of_the_mean_size": 1.5, "mean_absolute_difference_in_changes_between_members_as_percent_of_their_mean_size": 1.1}, "r²SCAN-D4 against ωB97M-V": {"on_each_member's_sign": {"agree": 4, "disagree": 0, "too_close_to_tell": 1}, "on_each_pair's_order": {"agree": 10, "disagree": 0}, "mean_difference": -0.164, "mean_absolute_difference_as_percent_of_the_mean_size": 13.6, "mean_absolute_difference_in_changes_between_members_as_percent_of_their_mean_size": 1.4}, "B2GP-PLYP-D3(BJ) against ωB97M-V": {"on_each_member's_sign": {"agree": 4, "disagree": 0, "too_close_to_tell": 1}, "on_each_pair's_order": {"agree": 10, "disagree": 0}, "mean_difference": -0.026, "mean_absolute_difference_as_percent_of_the_mean_size": 7.5, "mean_absolute_difference_in_changes_between_members_as_percent_of_their_mean_size": 6.0}, "CCSD(T) against ωB97M-V": {"on_each_member's_sign": {"agree": 4, "disagree": 0, "too_close_to_tell": 1}, "on_each_pair's_order": {"agree": 10, "disagree": 0}, "mean_difference": -0.024, "mean_absolute_difference_as_percent_of_the_mean_size": 2.7, "mean_absolute_difference_in_changes_between_members_as_percent_of_their_mean_size": 1.6}}}, {"quantity": "the threshold at 0 K of dissociative ionisation, in eV", "methods_and_checks": ["A threshold is the least energy that an electron has to bring for the parts at rest, with no barrier or resonance calculated, and a negative one means that the step gives out energy. Single points in PySCF, in a triple-zeta basis with diffuse functions (quadruple zeta for CCSD(T)), on ωB97X-D3(BJ) structures, with a shared spin–orbit shift and, unless the value is vertical, zero-point energy. A member may never have been made. Each ion has the lowest form that any start reached. Other isomers weren't searched for, and may lie lower. The check that follows covers only the members that are marked as within it. On 16 measured thresholds of dissociative ionisation (of halomethanes, three hydrides and three carbonyls), ωB97M-V is off by a mean of 0.25 eV (2.1%), which passes the limit of 3% that was set beforehand, as do its trends."], "members": [{"member": "e⁻ + CH4 → CH3⁺ + H + 2 e⁻ (X = H)", "note": "It's within the check.", "ωB97M-V": 14.19, "PBE0-D3(BJ)": 14.32, "r²SCAN-D4": 14.4, "B2GP-PLYP-D3(BJ)": 14.14, "CCSD(T)": 14.24}, {"member": "e⁻ + CH3F → CH3⁺ + F + 2 e⁻ (X = F)", "note": "It's within the check.", "ωB97M-V": 14.46, "PBE0-D3(BJ)": 14.6, "r²SCAN-D4": 14.67, "B2GP-PLYP-D3(BJ)": 14.39, "CCSD(T)": 14.48}, {"member": "e⁻ + CH3Cl → CH3⁺ + Cl + 2 e⁻ (X = Cl)", "note": "It's within the check.", "ωB97M-V": 13.32, "PBE0-D3(BJ)": 13.53, "r²SCAN-D4": 13.54, "B2GP-PLYP-D3(BJ)": 13.21, "CCSD(T)": 13.3}, {"member": "e⁻ + CH3Br → CH3⁺ + Br + 2 e⁻ (X = Br)", "note": "It's within the check.", "ωB97M-V": 12.64, "PBE0-D3(BJ)": 12.93, "r²SCAN-D4": 12.97, "B2GP-PLYP-D3(BJ)": 12.62, "CCSD(T)": 12.71}, {"member": "e⁻ + CH3I → CH3⁺ + I + 2 e⁻ (X = I)", "note": "It's within the check.", "ωB97M-V": 12.05, "PBE0-D3(BJ)": 12.36, "r²SCAN-D4": 12.37, "B2GP-PLYP-D3(BJ)": 12.05, "CCSD(T)": 12.12}], "agreement": {"margin": 0.05, "all methods": {"on_each_member's_sign": {"agree": 5, "disagree": 0}, "on_each_pair's_order": {"agree": 10, "disagree": 0}}, "PBE0-D3(BJ) against ωB97M-V": {"on_each_member's_sign": {"agree": 5, "disagree": 0}, "on_each_pair's_order": {"agree": 10, "disagree": 0}, "mean_difference": 0.216, "mean_absolute_difference_as_percent_of_the_mean_size": 1.6, "mean_absolute_difference_in_changes_between_members_as_percent_of_their_mean_size": 8.0}, "r²SCAN-D4 against ωB97M-V": {"on_each_member's_sign": {"agree": 5, "disagree": 0}, "on_each_pair's_order": {"agree": 10, "disagree": 0}, "mean_difference": 0.258, "mean_absolute_difference_as_percent_of_the_mean_size": 1.9, "mean_absolute_difference_in_changes_between_members_as_percent_of_their_mean_size": 5.5}, "B2GP-PLYP-D3(BJ) against ωB97M-V": {"on_each_member's_sign": {"agree": 5, "disagree": 0}, "on_each_pair's_order": {"agree": 10, "disagree": 0}, "mean_difference": -0.05, "mean_absolute_difference_as_percent_of_the_mean_size": 0.4, "mean_absolute_difference_in_changes_between_members_as_percent_of_their_mean_size": 4.2}, "CCSD(T) against ωB97M-V": {"on_each_member's_sign": {"agree": 5, "disagree": 0}, "on_each_pair's_order": {"agree": 10, "disagree": 0}, "mean_difference": 0.038, "mean_absolute_difference_as_percent_of_the_mean_size": 0.3, "mean_absolute_difference_in_changes_between_members_as_percent_of_their_mean_size": 3.6}}}, {"quantity": "the threshold at 0 K of dissociative attachment, with the electron on what remains, in eV", "methods_and_checks": ["A threshold is the least energy that an electron has to bring for the parts at rest, with no barrier or resonance calculated, and a negative one means that the step gives out energy. Single points in PySCF, in a triple-zeta basis with diffuse functions (quadruple zeta for CCSD(T)), on ωB97X-D3(BJ) structures, with a shared spin–orbit shift and, unless the value is vertical, zero-point energy. A member may never have been made. Each ion has the lowest form that any start reached. Other isomers weren't searched for, and may lie lower. Thresholds of attachment aren't checked against measurements."], "members": [{"member": "e⁻ + CH4 → CH3⁻ + H (X = H)", "ωB97M-V": 4.4, "PBE0-D3(BJ)": 4.4, "r²SCAN-D4": 4.38, "B2GP-PLYP-D3(BJ)": 4.41, "CCSD(T)": 4.38}, {"member": "e⁻ + CH3F → CH3⁻ + F (X = F)", "ωB97M-V": 4.67, "PBE0-D3(BJ)": 4.69, "r²SCAN-D4": 4.65, "B2GP-PLYP-D3(BJ)": 4.66, "CCSD(T)": 4.62}, {"member": "e⁻ + CH3Cl → CH3⁻ + Cl (X = Cl)", "ωB97M-V": 3.53, "PBE0-D3(BJ)": 3.61, "r²SCAN-D4": 3.52, "B2GP-PLYP-D3(BJ)": 3.48, "CCSD(T)": 3.44}, {"member": "e⁻ + CH3Br → CH3⁻ + Br (X = Br)", "ωB97M-V": 2.85, "PBE0-D3(BJ)": 3.02, "r²SCAN-D4": 2.95, "B2GP-PLYP-D3(BJ)": 2.89, "CCSD(T)": 2.85}, {"member": "e⁻ + CH3I → CH3⁻ + I (X = I)", "ωB97M-V": 2.26, "PBE0-D3(BJ)": 2.45, "r²SCAN-D4": 2.35, "B2GP-PLYP-D3(BJ)": 2.33, "CCSD(T)": 2.26}], "agreement": {"margin": 0.05, "all methods": {"on_each_member's_sign": {"agree": 5, "disagree": 0}, "on_each_pair's_order": {"agree": 10, "disagree": 0}}, "PBE0-D3(BJ) against ωB97M-V": {"on_each_member's_sign": {"agree": 5, "disagree": 0}, "on_each_pair's_order": {"agree": 10, "disagree": 0}, "mean_difference": 0.092, "mean_absolute_difference_as_percent_of_the_mean_size": 2.6, "mean_absolute_difference_in_changes_between_members_as_percent_of_their_mean_size": 8.3}, "r²SCAN-D4 against ωB97M-V": {"on_each_member's_sign": {"agree": 5, "disagree": 0}, "on_each_pair's_order": {"agree": 10, "disagree": 0}, "mean_difference": 0.028, "mean_absolute_difference_as_percent_of_the_mean_size": 1.4, "mean_absolute_difference_in_changes_between_members_as_percent_of_their_mean_size": 5.5}, "B2GP-PLYP-D3(BJ) against ωB97M-V": {"on_each_member's_sign": {"agree": 5, "disagree": 0}, "on_each_pair's_order": {"agree": 10, "disagree": 0}, "mean_difference": 0.012, "mean_absolute_difference_as_percent_of_the_mean_size": 1.0, "mean_absolute_difference_in_changes_between_members_as_percent_of_their_mean_size": 4.6}, "CCSD(T) against ωB97M-V": {"on_each_member's_sign": {"agree": 5, "disagree": 0}, "on_each_pair's_order": {"agree": 10, "disagree": 0}, "mean_difference": -0.032, "mean_absolute_difference_as_percent_of_the_mean_size": 0.9, "mean_absolute_difference_in_changes_between_members_as_percent_of_their_mean_size": 3.6}}}]}